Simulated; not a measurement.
{"formula": "DySbI6", "space_group": "C2", "property": "band gap", "method": {"name": "HSE06, without phonons or spin–orbit coupling, but for the values that name the coupling", "program": "our DFT code", "known_error": "In our tests on six semiconductors with 4f electrons in the core, HSE06's gap was narrower than the measured one, mostly an edge of absorption, by 0.35 eV on average and by up to 0.6."}, "notes": ["HSE06's band edges were sought on its k-mesh, at points where the ground state's bands lie at or near their edges, and where its own levels pointed to a narrower gap. So a place that symmetry doesn't fix is usually taken from those bands, and is only rough.", "Real 4f levels can lie within the gap, and absorb light below it.", "Coordinates of k are in the reciprocal axes of the conventional cell.", "The remaining notes are on the crystal's structure and ground state.", "Dy is calculated as trivalent, with its 4f electrons held in the core, so their moment and levels are left out. Its PAW file is pslibrary's, regenerated with an added f projector that was set by agreement with VASP.", "The ground state's values with spin–orbit coupling are our DFT code's without it, plus the changes that VASP finds in r²SCAN, since our DFT code can't add it with our PAW files that hold 4f electrons in the core."], "caution": "The crystal's structure or ground state is in some doubt; see the notes after the results.", "values": {"band_gap_eV": 3.02, "gap_type": "indirect", "valence_top_at": "near k = (0.21, 0.21, 0.18)", "conduction_bottom_at": "zone-boundary point k = (0.5, 0.5, −0.5)", "least_direct_gap_eV": 3.12, "least_direct_gap_at": "near k = (0.23, 0, 0.3)", "band_gap_with_spin_orbit_eV": 2.8, "least_direct_gap_with_spin_orbit_eV": 2.84}, "structure": {"cell": {"a": 7.477, "b": 12.943, "c": 7.371, "beta": 109.62}, "sites": [["Dy", "2a", 0, 0, 0], ["Sb", "2a", 0, 0.6667, 0], ["I", "4c", 0.2418, 0.8341, 0.2547], ["I", "4c", 0.2474, 0.0031, 0.7495], ["I", "4c", 0.2481, 0.6635, 0.7498]], "relaxed_in": "r²SCAN+rVV10", "starting_structure": "a calculated one from the Open Quantum Materials Database"}, "ground_state": {"method": "r²SCAN+rVV10", "program": "our DFT code", "energy_above_hull_meV_per_atom": 3, "band_gap_eV": 2.61, "band_gap_with_spin_orbit_eV": 2.38, "magnetic_order_without_4f_moments": "none"}, "notes_on_the_results": {"notes": ["The gap with spin–orbit coupling is HSE06's, less the 0.22 eV that the coupling takes from the gap in VASP's r²SCAN on this structure. That is only an estimate, and may be too wide, since VASP's band edges weren't searched for. The least direct gap with it is estimated in the same way. The coupling can't be added in our DFT code, since our PAW files with 4f electrons in the core are only scalar-relativistic.", "The remaining notes are on the crystal's structure and ground state.", "The ground state's band edges weren't searched for again with spin–orbit coupling, so its gap with that may be too wide."]}, "run_times": {"this_property": ["Our DFT code, HSE06 single point with band energies (8 atoms, 3×3×3 k-mesh, bands at 9 k-points): 2.9 min on 16 vCPUs (Intel Xeon)."]}}